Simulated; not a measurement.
{"what": "Modifying a surface, as before an etch: added H, on a rearranged form of bare β-Si₃N₄(0001)", "coverage": "18 H atoms in the cell, which is 12.0 per nm², or 6 for each (1×1) cell of the unreconstructed face", "series": "The coverage changes, through 4, 6, 8, 14, 18 and 28 in the cell.", "method": "Plane-wave PAW DFT in our DFT code, with a smooth cutoff centred on 570 eV, a Γ-centred 2×2 mesh, a dipole correction, and Gaussian smearing of 0.02 eV, extrapolated to zero. Slabs and gases were relaxed in r²SCAN+rVV10. RPBE, rev-vdW-DF2 and HSE06 are single points on the r²SCAN+rVV10 structures and lattice, and of those only rev-vdW-DF2 has dispersion. The cell keeps the untreated lattice, so a modified layer can be strained. Energies have no zero-point, thermal or spin–orbit terms, and none is a barrier. Each slab's energy had a search for lower electronic states, spin-polarised ones included (a lighter one in HSE06). Each gas is the lowest of a few shapes, in each functional's own lowest spin, which needn't be the measured ground state.", "starting_surface": "H₁₈N₆₀Si₄₅, over 149.9 Å². The slab was cut from the bulk crystal, with five atomic planes. Its lowest layers are held at the bulk's places, and their cut bonds are capped with H. Its top was annealed with the learned potential PET-MAD-S 1.6, and r²SCAN+rVV10 then chose among several forms. This is the cleaved face, whose threefold Si and twofold N atoms have states in the gap. The crystal's own narrow channels run straight through the slab, to its held back. All that, and any count in its name, describes the surface as it was first made. A further search with nothing added, on learned potentials and then in DFT, found a rearranged form, which is the start here. Its energy against the first, in eV a cell, is -1.51 in r²SCAN+rVV10, -1.93 in RPBE and -1.71 in rev-vdW-DF2. Back bonds broken: 3 Si–N. New ones: 9 Si–N. Pairs of tetrahedra that share an edge, which may be unusually reactive: 9, against 0 at first. Atoms other than H, N, O, S and halogens that lie over 1.2 Å from the first places that they best match: 3 Si (up to 2.2 Å). A real surface needn't have this form.", "search": "Basin hopping with short anneals, on the learned potentials PET-MAD-XS and PET-MAD-S (1.6), which have no spin, tried 21,360 structures, with the added atoms on the surface, in its bonds and beneath it. From the lowest, 200 more were tried on another learned potential. The lowest from a search that began on the surface as it was first made was a start and a candidate too. The lowest structures at a neighbouring coverage (after a further search) were also tried here, first on a learned potential. The surface's own atoms could move, but none was added or lost. A structure didn't count if a molecule had come off (but for a hydride that hydrogen bonds hold), if two like added atoms had bonded, if one lay among the held atoms, or if it stood over 6 Å above the starting top. DFT calculated 21 of them and relaxed 2, with PET-MAD-S choosing the optimiser's steps. The lowest in this cell needn't be the real surface's form, nor one that it can reach.", "known_errors": "This surface's values haven't been checked against measurements. On elemental metals, r²SCAN+rVV10 overbound 14 measured adatoms by a mean 12% of their bonds (0.41 eV), and RPBE erred by 5%. Against nine measured enthalpies of reactions among main-group gases, the bare electronic energies were off by a mean 2% (0.16 eV) in r²SCAN+rVV10, 8% in RPBE, 5% in rev-vdW-DF2 and 2% in HSE06. Against four of tungsten's fluorides, which also lack spin–orbit coupling, r²SCAN+rVV10 overbound by a mean 7% (0.9 eV). Removal energies haven't been checked against measurements, and aren't etch rates. They can jump by several eV between coverages, with how well the hole heals. Of about 1,600 whose remaining atoms another calculation also reached, a fifth were over 10% lower with the rest in its lowest known form. RPBE's removal energies can be far below the others'. In one test each on Si, TiN and HfO₂, relaxing the slabs in RPBE at its own volume raised them by 1, 5 and 19% (up to 0.65 eV), which closed under a fifth of that difference. A second search, twice as hard and from another seed, ended over 0.05 eV a cell above or below the first in 3 of 78 plain overlayers, and in 33 of 76 rebuilt layers. Those 33 differed by a median 3% of the mean reaction energy (0.04 eV), and four by over 10%. On the same structures and one k-point, VASP differed from our DFT code by a mean 0.7% in both 173 reaction energies (0.01 eV) and 100 removal energies (0.03 eV). Lower structures can still have been missed. A rebuilt layer's shift of levels depends on the structure that its search ended in, which all the methods share. In 76 such layers a second search moved it by a mean 22% (0.24 eV) in r²SCAN+rVV10, and by up to 2 eV, with a change of sign. It moved 78 plain overlayers' shifts by a mean 4%, and seven of those by 0.05 to 0.5 eV.", "lowest_structure_in_r²SCAN+rVV10": "Back bonds broken in the cell: 9. Added atoms that lie beneath a neighbour, other than H on N, O or a halogen: 0. Atoms other than H, N, O, S and halogens that lie over 1.2 Å from the starting places that they best match: 3 Si (up to 2.2 Å). New bonds among the surface's own atoms: 3 Si–N. These changes count from the rearranged start. Of the back bonds of the surface as it was first made it breaks fewer (none), so some may only undo that rearrangement.", "reaction_energies_eV (negative is downhill)": [{"reaction": "1/2 H₂(g) → H(surface)", "mean_from_the_starting_surface": {"r²SCAN+rVV10": -1.3, "RPBE": -1.04, "rev-vdW-DF2": -1.17, "HSE06": -1.28}, "methods_on_its_sign": "they agree", "mean_from_14_to_18_in_the_cell": {"r²SCAN+rVV10": -1.32, "RPBE": -1.09, "rev-vdW-DF2": -1.21, "HSE06": -1.33}}, {"reaction": "H(g) → H(surface)", "mean_from_the_starting_surface": {"r²SCAN+rVV10": -3.63, "RPBE": -3.33, "rev-vdW-DF2": -3.6, "HSE06": -3.55}, "methods_on_its_sign": "they agree"}], "taking_off_an_atom": {"about": "The energy to take one atom of the surface into the gas, alone or with ligands from within 5 Å. PET-MAD-S ranked up to 12 unlike atoms that have enough within that reach, mostly with only their own and the nearest others, and DFT relaxed what the easiest of those left behind. That had no further search, so each value is an upper bound on its reaction's energy in this cell. A lone atom was taken from a modified site. Bonds and moves are net changes, since a like atom can drop into the hole. Only these products were tried.", "from_this_surface": [{"leaves_as": "NH₃(g)", "its_unpaired_electrons_in_r²SCAN+rVV10": 0, "energy_eV": {"r²SCAN+rVV10": 5.37, "RPBE": 4.15, "rev-vdW-DF2": 4.99, "HSE06": 5.1}, "methods_on_the_sign": "they agree", "bonds_cut": {"Si–N": 2, "Si–H": 2}, "net_bonds_gained_by_the_rest": {"Si–Si": 1}, "its_ligands": "It had 1 of its 3 ligands, and took 2 from other atoms.", "atoms_tried": 4, "largest_move_of_the_rest_Å": 0.49}]}, "the_modified_layer": {"about": "All in r²SCAN+rVV10, as means over each group. For the surface's own atoms, two numbers are the values before and after the modification. Bonds are judged by distance. A back bond joins two of the starting surface's atoms, other than H and terminal groups, and counts as broken once it's 25% longer or another atom has gone into it. ICOHP (more negative for a stronger covalent bond, and not a bond energy) and the bond order ICOBI come from our DFT code's own, still provisional projection, and compare only between bonds of the same elements. Bader's charges are left out where their basins are in doubt. Löwdin's depend on the projection, and show only trends.", "added_atoms": [{"atoms": "9 H, bonded to 1 N", "height_over_those_Å": 0.85, "Bader_charge_e": 0.39, "Löwdin_charge_e": 0.33, "H–N": {"length_Å": 1.012, "ICOHP_eV": -8.72, "ICOBI": 0.86}}, {"atoms": "9 H, bonded to 1 Si", "height_over_those_Å": 1.16, "Bader_charge_e": -0.73, "Löwdin_charge_e": -0.15, "H–Si": {"length_Å": 1.481, "ICOHP_eV": -6.42, "ICOBI": 0.86}}], "lowest_and_highest_added_atom_over_the_starting_top_Å": [0.31, 0.68], "mean_distance_to_the_nearest_like_added_atom_Å": {"H": 2.32}, "the_surface's_atoms": [{"atoms": "9 N, bonded to 1 H of the added atoms", "rise_Å": 0.04, "Bader_charge_e": [-2.34, -1.99], "change_of_Löwdin_charge_e": 0.01, "back_bonds_an_atom": {"before": 3.0, "kept": 2.0, "broken": 1.0}, "kept_back_bonds": {"to": "Si", "length_Å": [1.745, 1.716], "ICOHP_eV": [-8.06, -8.35], "ICOBI": [0.827, 0.821]}}, {"atoms": "9 Si, bonded to 1 H of the added atoms", "rise_Å": 0.23, "Bader_charge_e": [3.09, 3.13], "change_of_Löwdin_charge_e": -0.15, "back_bonds_an_atom": {"before": 3.7, "kept": 2.7, "broken": 1.0, "new": {"N": 0.3}}, "kept_back_bonds": {"to": "N", "length_Å": [1.726, 1.725], "ICOHP_eV": [-8.46, -7.9], "ICOBI": [0.904, 0.805]}}], "broken_back_bonds_in_the_cell": 9}, "levels_eV": {"about": "The edges are the highest filled and lowest empty levels on the mesh, from the vacuum over the top face. The whole slab's are often states of its untreated back, so the upper half's take only levels with a third or more of their weight above about the starting slab's middle, and can jump by 1 eV or more as a level crosses that share. They are a thin slab's, which may be surface states, and aren't the bulk's ionisation energy or electron affinity.", "edges": {"r²SCAN+rVV10": {"before": {"whole_slab": [-6.38, -3.11], "upper_half": [-6.38, -3.11]}, "after": {"whole_slab": [-5.16, -0.58], "upper_half": [-5.16, -0.58]}}, "HSE06": {"before": {"whole_slab": [-6.97, -2.82], "upper_half": [-6.97, -2.82]}, "after": {"whole_slab": [-5.72, -0.73], "upper_half": [-5.72, -0.73]}}}, "rise_of_the_vacuum_level_over_the_held_atoms'_potential": {"r²SCAN+rVV10": -1.41, "RPBE": -1.34, "rev-vdW-DF2": -1.41, "HSE06": -1.44}}, "other_structures": {"others_that_r²SCAN+rVV10_relaxed_to_within_0.01_to_0.2_eV_a_cell": 0}, "structure": {"about": "Relaxed in r²SCAN+rVV10, in Cartesian Å, and without its 60 deepest atoms.", "cell": [[13.158, 0.0, 0.0], [-6.579, 11.395, 0.0], [0.0, 0.0, 27.0]], "added": ["H -2.21 8.64 10.17", "H 10.95 1.04 10.17", "H 4.37 4.84 10.17", "H 2.01 8.99 10.17", "H 2.01 1.40 10.17", "H 8.59 5.19 10.17", "H 6.78 1.36 10.17", "H 6.78 8.96 10.17", "H 0.21 5.16 10.17", "H 4.57 1.94 9.80", "H -2.01 5.74 9.80", "H 4.57 9.54 9.80", "H 9.19 2.99 9.80", "H -3.96 10.58 9.80", "H 2.62 6.78 9.80", "H -0.60 10.27 9.80", "H -0.60 2.68 9.80", "H 5.98 6.48 9.80"], "others": ["N 2.19 3.80 9.16", "N -4.39 7.60 9.16", "N 8.77 0.00 9.16", "Si 3.90 4.05 9.01", "Si -2.68 7.85 9.01", "Si 1.56 2.20 9.01", "Si 1.56 9.79 9.01", "Si 10.48 0.25 9.01", "Si 8.14 6.00 9.01", "Si 1.12 5.15 9.01", "Si 7.70 1.35 9.01", "Si 7.70 8.94 9.01", "N 2.12 6.54 8.95", "N -4.46 10.34 8.95", "N -0.14 9.96 8.95", "N 6.43 6.16 8.95", "N 4.61 2.49 8.95", "N 4.61 10.09 8.95", "N -1.97 6.29 8.95", "N 8.70 2.74 8.95", "N -0.14 2.36 8.95", "N 4.39 7.60 7.68", "N 4.39 0.00 7.68", "N -2.19 3.80 7.68", "Si 5.08 9.19 7.57", "Si -3.92 11.20 7.57", "Si 2.66 7.40 7.57", "Si 9.24 3.60 7.57", "Si 5.08 1.59 7.57", "Si -1.50 5.39 7.57", "Si 5.42 6.20 7.57", "Si -1.16 10.00 7.57", "Si -1.16 2.41 7.57", "N 1.98 1.39 7.53", "N 1.98 8.99 7.53", "N 8.56 5.19 7.53", "N -2.20 8.62 7.53", "N 4.38 4.82 7.53", "N 10.96 1.02 7.53", "N 0.21 5.18 7.53", "N 6.79 1.39 7.53", "N 6.79 8.98 7.53", "N -4.39 7.60 6.11", "N 2.19 3.80 6.11", "N 2.19 11.40 6.11", "N 4.62 2.41 6.10", "N 4.62 10.01 6.10", "N -1.96 6.21 6.10", "N -4.40 10.39 6.10", "N 8.76 2.79 6.10", "N 2.18 6.59 6.10", "N -0.22 9.99 6.10", "N 6.36 6.19 6.10", "N -0.22 2.39 6.10", "Si 1.51 2.21 6.09", "Si 1.51 9.81 6.09", "Si 8.09 6.01 6.09", "Si 3.91 4.00 6.09", "Si 10.49 0.20 6.09", "Si -2.67 7.80 6.09", "Si 1.16 5.18 6.09", "Si 7.74 1.39 6.09", "Si 7.74 8.98 6.09"]}, "run_times": ["r²SCAN+rVV10 relaxation of the starting surface in our DFT code, with other functionals' single points, 2 runs (123 atoms): 472 to 1,099 s each on 16 vCPUs (AMD EPYC, Intel Xeon).", "r²SCAN+rVV10 relaxations of a gas in our DFT code, with other functionals' single points, 3 runs (1 to 4 atoms): 29 to 164 s each on 8 vCPUs (AMD EPYC).", "relaxations with the treatment undone, on the learned potential PET-MAD-S (1.6): 34 s on 16 vCPUs (AMD EPYC).", "HSE06 single points in our DFT code, from r²SCAN+rVV10's states, 2 runs (123 to 141 atoms): 32 to 54 s each on one H100.", "basin hopping on the learned potentials PET-MAD-XS and PET-MAD-S (1.6), 4 runs (141 atoms): 3,662 to 4,587 s each on 16 vCPUs (AMD EPYC, Intel Xeon).", "random changes to structures, with no calculation: 14 s on 4 vCPUs (AMD EPYC).", "relaxations with a learned potential, and not DFT, 2 runs (141 atoms): 2 to 28 s each on one shared H100.", "r²SCAN+rVV10 relaxations of a coverage's candidates in our DFT code, with other functionals' single points (141 atoms): 2,403 s on 16 vCPUs (Intel Xeon).", "r²SCAN+rVV10 relaxations of the surfaces that products leave behind, in our DFT code, with other functionals' single points (137 atoms): 2,528 s on 16 vCPUs (Intel Xeon)."]}